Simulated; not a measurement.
{"material": "amorphous SiO₂/largely crystalline HfO₂ with an oxide layer of 75% W and 25% Sr", "family": "dipole layers between amorphous silica and largely crystalline hafnia", "design": {"dopant": "W", "codopant": "Sr", "share": 25}, "added_cations_1e14_per_cm2": {"Sr": 1.81, "W": 5.44}, "method": "Learned potentials made this structure. NEP89 quenched the two films, and PET-MAD relaxed them, and then, with every mass set to 25 u, melted the middle of the stack at 5000 K, held it at 3200 K for 4.5 ps, cooled it to 1400 K in 9 ps and then to 100 K, and relaxed it. r²SCAN at 500 eV (PAW, Γ point, dipole correction) then relaxed it for up to 12 steps, towards 0.12 eV/Å. Atoms tagged 0 stayed where the potentials put them, and those tagged 2 moved as one body. The undoped stacks' and crystalline oxides' values were calculated beforehand in the DFT code, with the same PAW files. A threshold shift is the vacuum step of a blank, which is the same stack with a layer of HfO₂, less this stack's.", "check_against_measurements": "This method missed its check: for six elements, differences between mean shifts were 0.32 V off, where 0.25 was allowed and predicting no change gives 0.44. That supports a large change's direction, and not its size. The other quantities are unchecked. Measured with Sr alone, in other stacks: the most negative of five caps of unknown dose (Kirsch et al., Applied Physics Letters, 2008), whose shifts were 0.25 to 0.6 V in size (Sivasubramani et al., VLSI Symposium 2007). No measured shift was compared for W.", "limits": "There is no silicon channel, gate metal or fixed charge, and the layer was put at the interface by hand. The potentials have no explicit long-range electrostatics. PET-MAD's energies favour large dipoles more than r²SCAN's do, so it probably exaggerates differences between layers. The slab's free faces can set its gap. The melt's height is fixed by an assumed volume for each oxide, which the added thickness mostly repeats.", "note": "This is one small glass. Its step scatters from glass to glass by 0.6 to 1.2 V, depending on the layer, so only the mean of many is a prediction. A state's shares are as the DFT code divides it among the atoms, and another division would give other shares.", "zero_of_the_shifts": "The blank only adds HfO₂ to HfO₂, which should shift nothing, yet its vacuum step lies 0.26 ± 0.05 V from that of the stack with no layer, for an unknown cause. So the zero of these shifts is unsure by about that much, and those from the blank were mostly more negative than the measured ones.", "threshold_shift_of_all_cells_V": {"mean": -0.501, "standard_error": 0.077, "cells": 128, "mean_from_the_stack_with_no_layer": -0.236}, "r2SCAN": {"vacuum_step_hafnia_less_silica_eV": -0.36, "slab_gap_eV": 2.905, "highest_filled_state_shares": {"O": 0.95, "Si": 0.0, "Hf": 0.04, "W": 0.01, "Sr": 0.0}, "lowest_empty_state_shares": {"O": 0.38, "Si": 0.0, "Hf": 0.06, "W": 0.56, "Sr": 0.0}, "threshold_shift_V": -1.165, "largest_force_left_eV_per_angstrom": 0.079, "dopants": {"Sr": {"effective_coordination_number": 5.62, "oxygen_bond_angstrom": 2.574, "share_of_its_oxygens_on_Si": 0.0, "share_of_its_oxygens_on_Hf": 0.36}, "W": {"effective_coordination_number": 4.58, "oxygen_bond_angstrom": 1.834, "share_of_its_oxygens_on_Si": 0.0, "share_of_its_oxygens_on_Hf": 0.52}}, "Si_O_Si_bridges": 48, "oxygens_on_one_Si": 0, "O_O_bonds": 0}, "structure_from_the_learned_potentials": {"cell_angstrom": [10.5, 10.5, 30.0], "elements": "O Si Si O O O Si O O O O Si O Si Si O Si Si O O O Si Si O O O O O O O O O Si O O O Si Si O O O Si O O O O Si O Si O Si O O O O Si O O Si Si O O Si Si O O Si O Si O O O Hf O O Hf O O Hf O O O Hf Hf Hf O O Hf O O Hf O O Hf O O O Hf O O O O O O Hf Hf O O O O O O O O O O O Hf Hf O O O O O O Hf Hf O O Hf O O Hf Hf Hf O O O O Hf O Hf Hf Hf O O O O O O O O O O W W O W O O O W O Sr O W Sr O W O O O", "tags": "1101111001111010111110111011011110010100000000110000011001111100100100001221221122211221221112221111111221112112122212211121221222112222211112211111111111111111111111111111", "positions_angstrom": [[1.582, 2.608, 9.484], [1.802, 8.13, 9.189], [0.545, 3.571, 8.652], [0.54, 2.466, 11.944], [10.279, 4.4, 9.843], [8.274, 2.681, 11.692], [4.817, 2.509, 11.378], [4.433, 6.752, 5.065], [5.133, 9.379, 5.561], [8.381, 9.665, 10.305], [4.859, 5.495, 9.309], [9.535, 5.598, 10.631], [9.233, 0.458, 12.458], [8.955, 9.348, 6.702], [5.491, 10.182, 11.874], [5.259, 4.156, 5.121], [0.256, 7.915, 11.653], [8.42, 9.656, 11.928], [1.56, 8.644, 12.317], [5.045, 2.061, 9.808], [8.287, 5.208, 11.652], [8.358, 6.497, 7.955], [2.683, 9.551, 11.517], [5.828, 3.727, 11.796], [3.248, 2.911, 11.541], [4.256, 7.725, 7.502], [8.896, 6.556, 9.484], [0.119, 6.298, 11.632], [6.817, 6.023, 7.879], [9.345, 4.559, 16.078], [9.339, 8.379, 12.336], [6.882, 9.559, 12.5], [5.851, 0.788, 9.168], [9.848, 2.943, 7.678], [9.446, 10.3, 7.916], [4.114, 9.42, 12.289], [4.066, 5.213, 5.499], [1.884, 2.156, 11.037], [5.896, 3.523, 7.531], [5.955, 1.586, 5.606], [10.474, 4.151, 5.388], [6.244, 3.152, 5.985], [1.408, 8.662, 7.739], [2.59, 8.597, 5.498], [10.284, 9.016, 5.776], [8.441, 7.936, 7.275], [7.35, 3.925, 11.255], [9.801, 1.316, 10.043], [6.064, 0.06, 6.219], [7.864, 3.404, 5.799], [1.165, 8.214, 6.205], [2.559, 4.74, 5.051], [1.379, 4.453, 7.554], [7.414, 1.182, 8.995], [2.185, 0.578, 11.308], [1.242, 4.994, 6.003], [0.971, 6.608, 6.034], [2.472, 6.64, 9.066], [9.605, 1.782, 11.594], [8.774, 0.352, 9.26], [5.642, 10.104, 10.26], [7.171, 4.101, 9.654], [9.262, 3.897, 6.463], [3.867, 6.323, 8.292], [2.894, 8.999, 10.005], [5.434, 0.229, 7.719], [4.122, 8.143, 5.904], [0.438, 8.25, 10.065], [6.134, 4.733, 8.592], [9.126, 5.378, 7.105], [7.634, 10.082, 6.062], [3.843, 5.244, 7.098], [3.721, 2.188, 19.446], [5.583, 7.689, 23.132], [5.582, 10.412, 22.938], [0.38, 2.272, 19.64], [9.083, 7.689, 23.13], [7.335, 5.203, 24.893], [7.426, 7.592, 19.82], [7.154, 3.754, 20.549], [9.085, 10.412, 22.939], [0.332, 2.762, 24.943], [9.083, 3.91, 24.52], [9.008, 4.786, 20.764], [7.552, 2.132, 19.204], [3.832, 5.203, 24.893], [9.081, 2.438, 23.13], [4.124, 7.803, 19.348], [3.832, 8.011, 24.945], [7.332, 2.761, 24.949], [9.119, 10.193, 20.86], [9.23, 0.956, 19.265], [0.341, 3.787, 21.114], [9.084, 9.159, 24.522], [0.334, 8.011, 24.945], [0.334, 10.454, 24.896], [9.191, 8.666, 19.352], [2.072, 4.885, 20.776], [10.112, 10.043, 15.378], [0.313, 8.961, 21.1], [7.47, 1.053, 21.211], [7.443, 2.902, 17.225], [7.53, 1.219, 15.098], [0.332, 5.204, 24.893], [2.084, 3.909, 24.52], [3.351, 10.427, 16.64], [3.741, 6.3, 21.059], [5.641, 1.378, 19.511], [7.333, 10.452, 24.896], [3.825, 1.018, 21.276], [7.59, 8.754, 15.666], [9.085, 5.163, 22.936], [2.05, 3.511, 19.189], [2.084, 10.412, 22.939], [5.584, 5.163, 22.937], [5.584, 2.438, 23.133], [3.841, 3.742, 20.971], [5.584, 3.91, 24.52], [7.332, 6.574, 23.42], [5.909, 8.871, 19.322], [9.228, 3.456, 19.235], [0.286, 6.429, 21.308], [2.084, 2.438, 23.131], [2.017, 0.923, 19.474], [3.833, 2.762, 24.946], [3.833, 1.323, 23.421], [5.474, 4.928, 20.75], [7.334, 8.011, 24.947], [2.082, 5.163, 22.937], [2.083, 9.159, 24.521], [7.315, 6.226, 21.323], [3.513, 6.377, 17.869], [0.332, 6.573, 23.419], [5.584, 9.16, 24.522], [0.332, 1.323, 23.42], [2.083, 7.69, 23.129], [3.833, 10.453, 24.897], [2.09, 1.28, 15.164], [0.292, 1.028, 21.327], [2.163, 10.045, 20.89], [3.966, 9.069, 20.965], [7.332, 1.324, 23.422], [3.832, 6.574, 23.419], [5.681, 10.304, 20.819], [3.776, 9.141, 17.952], [10.352, 7.277, 14.998], [3.661, 4.314, 16.231], [2.25, 8.597, 15.538], [9.091, 6.278, 19.405], [5.277, 1.238, 12.292], [1.985, 8.298, 19.606], [3.724, 1.572, 17.538], [9.829, 2.175, 15.0], [0.487, 2.333, 17.368], [4.723, 5.14, 17.337], [0.562, 8.531, 16.02], [1.226, 5.953, 19.2], [0.268, 7.532, 19.711], [7.201, 0.283, 17.679], [5.76, 6.36, 19.268], [1.213, 10.296, 17.154], [0.565, 1.151, 16.001], [7.326, 3.965, 14.468], [1.232, 4.809, 17.084], [7.436, 9.009, 21.24], [8.304, 3.157, 15.655], [8.008, 6.432, 14.918], [0.32, 7.709, 17.625], [6.869, 10.335, 16.018], [6.107, 5.794, 16.447], [5.112, 10.233, 15.604], [5.012, 3.93, 18.716]]}, "structure_after_r2SCAN": {"cell_angstrom": [10.5, 10.5, 30.0], "elements": "O Si Si O O O Si O O O O Si O Si Si O Si Si O O O Si Si O O O O O O O O O Si O O O Si Si O O O Si O O O O Si O Si O Si O O O O Si O O Si Si O O Si Si O O Si O Si O O O Hf O O Hf O O Hf O O O Hf Hf Hf O O Hf O O Hf O O Hf O O O Hf O O O O O O Hf Hf O O O O O O O O O O O Hf Hf O O O O O O Hf Hf O O Hf O O Hf Hf Hf O O O O Hf O Hf Hf Hf O O O O O O O O O O W W O W O O O W O Sr O W Sr O W O O O", "tags": "1101111001111010111110111011011110010100000000110000011001111100100100001221221122211221221112221111111221112112122212211121221222112222211112211111111111111111111111111111", "positions_angstrom": [[1.612, 2.62, 9.454], [1.82, 8.142, 9.187], [0.545, 3.571, 8.652], [0.586, 2.498, 11.898], [10.299, 4.408, 9.841], [8.312, 2.682, 11.635], [4.846, 2.552, 11.367], [4.433, 6.752, 5.065], [5.133, 9.379, 5.561], [8.401, 9.693, 10.289], [4.858, 5.493, 9.304], [9.567, 5.619, 10.616], [9.326, 0.466, 12.401], [8.955, 9.348, 6.702], [5.522, 10.227, 11.876], [5.259, 4.156, 5.121], [0.294, 7.936, 11.653], [8.463, 9.687, 11.908], [1.595, 8.69, 12.285], [5.069, 2.094, 9.796], [8.328, 5.224, 11.638], [8.358, 6.497, 7.955], [2.73, 9.583, 11.492], [5.865, 3.758, 11.789], [3.279, 2.964, 11.511], [4.256, 7.725, 7.502], [8.919, 6.571, 9.473], [0.151, 6.316, 11.622], [6.817, 6.023, 7.879], [9.76, 4.595, 15.811], [9.357, 8.386, 12.304], [6.931, 9.642, 12.489], [5.862, 0.812, 9.162], [9.848, 2.943, 7.678], [9.446, 10.3, 7.916], [4.153, 9.444, 12.272], [4.066, 5.213, 5.499], [1.933, 2.185, 11.008], [5.896, 3.523, 7.531], [5.955, 1.586, 5.606], [10.474, 4.151, 5.388], [6.244, 3.152, 5.985], [1.408, 8.662, 7.739], [2.59, 8.597, 5.498], [10.284, 9.016, 5.776], [8.441, 7.936, 7.275], [7.386, 3.94, 11.25], [9.834, 1.341, 9.999], [6.064, 0.06, 6.219], [7.864, 3.404, 5.799], [1.165, 8.214, 6.205], [2.559, 4.74, 5.051], [1.379, 4.453, 7.554], [7.424, 1.204, 8.969], [2.248, 0.612, 11.266], [1.242, 4.994, 6.003], [0.971, 6.608, 6.034], [2.475, 6.646, 9.065], [9.659, 1.804, 11.554], [8.785, 0.38, 9.247], [5.665, 10.137, 10.259], [7.188, 4.122, 9.649], [9.262, 3.897, 6.463], [3.867, 6.323, 8.292], [2.921, 9.015, 9.982], [5.434, 0.229, 7.719], [4.122, 8.143, 5.904], [0.459, 8.266, 10.062], [6.134, 4.733, 8.592], [9.126, 5.378, 7.105], [7.634, 10.082, 6.062], [3.843, 5.244, 7.098], [4.146, 2.191, 19.144], [6.002, 7.701, 22.825], [6.001, 10.424, 22.632], [0.8, 2.3, 19.337], [9.502, 7.7, 22.824], [7.754, 5.214, 24.586], [7.844, 7.604, 19.506], [7.58, 3.774, 20.28], [9.504, 10.424, 22.632], [0.751, 2.773, 24.636], [9.502, 3.921, 24.213], [9.443, 4.818, 20.463], [7.962, 2.163, 18.946], [4.251, 5.215, 24.587], [9.5, 2.45, 22.824], [4.537, 7.815, 19.013], [4.251, 8.023, 24.639], [7.752, 2.773, 24.642], [9.54, 10.211, 20.55], [9.633, 0.975, 18.951], [0.778, 3.812, 20.8], [9.503, 9.17, 24.215], [0.753, 8.022, 24.638], [0.753, 10.465, 24.589], [9.624, 8.68, 19.046], [2.522, 4.895, 20.478], [10.48, 10.088, 15.105], [0.732, 8.962, 20.812], [7.895, 1.068, 20.904], [7.858, 2.934, 16.97], [7.914, 1.296, 14.832], [0.751, 5.215, 24.587], [2.503, 3.92, 24.213], [3.746, 10.448, 16.326], [4.164, 6.315, 20.753], [6.058, 1.378, 19.223], [7.752, 10.463, 24.589], [4.236, 1.024, 20.969], [7.972, 8.809, 15.294], [9.504, 5.174, 22.629], [2.488, 3.529, 18.884], [2.503, 10.423, 22.632], [6.003, 5.175, 22.63], [6.003, 2.45, 22.826], [4.277, 3.749, 20.675], [6.003, 3.921, 24.214], [7.752, 6.586, 23.113], [6.319, 8.87, 19.015], [9.642, 3.476, 18.952], [0.676, 6.456, 20.998], [2.503, 2.449, 22.824], [2.438, 0.938, 19.17], [4.252, 2.774, 24.639], [4.252, 1.334, 23.115], [5.902, 4.944, 20.451], [7.753, 8.022, 24.64], [2.501, 5.174, 22.63], [2.502, 9.17, 24.214], [7.734, 6.248, 21.007], [3.939, 6.344, 17.568], [0.751, 6.585, 23.112], [6.003, 9.171, 24.215], [0.751, 1.334, 23.114], [2.502, 7.701, 22.822], [4.252, 10.464, 24.59], [2.456, 1.296, 14.832], [0.708, 1.039, 21.01], [2.575, 10.067, 20.586], [4.376, 9.083, 20.629], [7.751, 1.335, 23.115], [4.252, 6.586, 23.112], [6.095, 10.298, 20.514], [4.205, 9.125, 17.586], [10.74, 7.342, 14.669], [4.177, 4.309, 15.923], [2.633, 8.648, 15.188], [9.51, 6.29, 19.083], [5.289, 1.281, 12.278], [2.395, 8.344, 19.279], [4.146, 1.576, 17.234], [10.227, 2.225, 14.723], [0.911, 2.351, 17.087], [5.2, 5.142, 17.054], [0.958, 8.571, 15.714], [1.671, 5.978, 18.919], [0.702, 7.558, 19.414], [7.544, 0.261, 17.36], [6.175, 6.356, 18.946], [1.617, 10.316, 16.857], [0.951, 1.175, 15.714], [7.711, 4.012, 14.227], [1.712, 4.864, 16.806], [7.855, 9.026, 20.917], [8.708, 3.202, 15.4], [8.393, 6.468, 14.604], [0.757, 7.71, 17.306], [7.24, 10.376, 15.688], [6.578, 5.828, 16.181], [5.481, 10.294, 15.243], [5.469, 3.92, 18.43]]}, "run_times": ["melt and quench of 2 cells with the learned potential PET-MAD, 64 runs (172 atoms): 2,326 to 5,954 s each on 4 vCPUs (AMD EPYC, Intel Xeon).", "r²SCAN relaxation, 128 runs (172 atoms): 147 to 1,812 s each on 16 vCPUs (AMD EPYC, Intel Xeon).", "HSE06 single point, 4 runs (172 atoms): 486 to 867 s each on 16 vCPUs (AMD EPYC, Intel Xeon)."]}